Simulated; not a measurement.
{"material": "amorphous Al₇₇La₂₃ oxynitride with 24% N", "nominal_atomic_percent": {"Al": 32.92, "La": 9.83, "N": 13.74, "O": 43.51}, "how_its_cells_were_made": "The learned potential PET-MAD-S 1.6 cooled 6 melts of about 102 atoms (starting temperature 3500 to 4200 K) at 77 to 93 K/ps, with its pressure corrected to DFT's, to 45% of their starting temperature, and then to 300 K in a few ps. VASP, in r²SCAN+rVV10 without spin, then relaxed each glass's atoms and volume at 0 K. Springs kept the hot anions from pairing. So fast a quench leaves more disorder than a real glass has, and the composition may really crystallise or unmix.", "cell": "Number 3 of 6. One cell's values scatter about the glass's.", "atoms_in_the_cell": {"Al": 32, "La": 10, "N": 14, "O": 42}, "structure": {"method": "A learned potential's quench, last relaxed in r²SCAN+rVV10 by our DFT code.", "cubic_cell_side_angstrom": 10.841, "positions_angstrom": {"Al": [[6.99, 7.17, 9.14], [8.21, 3.1, 5.81], [9.22, 7.13, 10.39], [9.2, 5.5, 7.78], [4.54, 9.09, 8.89], [2.56, 0.1, 1.22], [5.17, 3.54, 9.56], [9.8, 8.34, 7.71], [0.11, 1.53, 0.29], [5.19, 7.66, 2.54], [4.39, 6.41, 10.34], [6.31, 5.2, 6.92], [7.04, 10.33, 1.94], [8.99, 0.99, 4.29], [4.45, 9.21, 5.49], [0.93, 1.77, 3.53], [9.4, 2.18, 8.41], [2.66, 1.73, 9.67], [0.31, 7.69, 4.43], [7.96, 1.84, 0.1], [2.8, 8.97, 3.53], [6.13, 0.78, 5.57], [7.71, 10.03, 9.61], [5.32, 0.69, 10.83], [8.81, 0.2, 6.95], [4.69, 6.1, 4.52], [3.43, 1.15, 4.18], [6.29, 1.06, 8.52], [0.11, 5.18, 2.48], [1.46, 10.02, 9.43], [9.52, 3.06, 2.48], [5.99, 2.08, 2.69]], "La": [[1.88, 7.74, 0.69], [2.67, 7.07, 7.39], [3.97, 3.34, 6.39], [1.09, 4.57, 9.62], [7.57, 8.11, 4.63], [1.21, 10.7, 6.33], [3.01, 4.02, 2.22], [10.13, 9.72, 2.08], [6.9, 5.04, 1.61], [0.55, 4.13, 5.5]], "N": [[0.96, 10.64, 0.29], [2.11, 2.04, 5.14], [6.17, 6.33, 3.43], [5.79, 10.32, 9.51], [6.25, 2.13, 10.11], [7.9, 1.22, 5.74], [9.59, 2.36, 10.23], [8.48, 8.41, 9.13], [9.32, 3.71, 7.25], [4.13, 7.9, 4.17], [5.17, 1.65, 4.28], [8.07, 0.67, 8.53], [0.62, 3.51, 3.08], [5.21, 7.41, 9.09]], "O": [[7.6, 6.46, 10.68], [6.07, 9.84, 5.44], [10.34, 1.49, 1.97], [10.32, 1.12, 7.27], [3.55, 3.03, 8.99], [4.22, 6.98, 1.2], [1.52, 2.56, 10.76], [5.73, 0.6, 1.7], [1.39, 8.29, 5.69], [5.04, 4.84, 10.68], [3.27, 9.51, 1.91], [1.99, 0.61, 8.53], [5.18, 3.45, 2.07], [9.2, 9.44, 6.46], [3.21, 10.29, 4.68], [0.49, 9.01, 8.36], [10.28, 7.83, 0.72], [6.91, 4.22, 5.61], [5.68, 4.04, 8.0], [9.59, 8.27, 3.88], [1.29, 5.49, 1.2], [1.94, 4.79, 7.24], [9.11, 2.82, 4.22], [2.68, 6.25, 9.74], [2.92, 9.04, 9.67], [2.44, 1.21, 2.62], [3.93, 9.12, 7.15], [3.47, 4.83, 4.3], [3.61, 0.91, 0.06], [1.2, 8.48, 3.04], [0.31, 6.0, 4.03], [9.32, 4.76, 1.97], [10.7, 0.48, 4.27], [7.52, 6.14, 7.75], [9.99, 6.78, 6.85], [8.02, 10.74, 0.46], [5.35, 1.31, 7.08], [6.54, 8.75, 2.27], [8.15, 10.7, 3.24], [9.98, 5.87, 9.37], [4.88, 6.02, 6.29], [7.74, 2.47, 1.86]]}}, "density": {"method": "The volume that VASP's r²SCAN+rVV10 gave after the learned potential's quench.", "known_error": "It was 4% from the measured density (root mean square) in 45 oxide glasses and dense films.", "g_per_cm3": 4.07}, "thermal_conductivity": {"method": "Calculated by the harmonic theory of Allen and Feldman, in r²SCAN+rVV10 without spin, by our plane-wave PAW DFT code. That relaxed the cell's atoms again at its volume, to 0.003 eV/Å, and found its force constants by perturbation theory, at 500 eV and Γ. They were interpolated to 4×4×4 wavevectors, with the long-ranged forces of the Born charges. A mode's diffusivity sums its couplings to the others by the heat flux, and we gave that sum's delta function a Gaussian's standard deviation of 1.4 meV, which is four spacings of the lower half of the modes. The modes have Bose–Einstein statistics, and the structure is frozen at every temperature. Anharmonicity, the long free paths of sound waves, any electrons' heat and a film's interfaces are left out.", "known_error": "It usually reads low, and it failed its check on films. For about 55 bulk oxide glasses at room temperature, it gave a median 0.8 of the measured value, and 0.65 to 1.1 for eight in ten. About a quarter of those were measured as diffusivities, which we multiplied by our own heat capacities. For 19 oxide and nitride films the median was 0.8 too, but that range was 0.5 to 1.6, and it predicted the changes between one laboratory's films no better than assuming none. In–Zn and In–Ga–Zn oxides read 0.45 to 0.75, and no oxide of Hf or Zr could be checked. Other temperatures are nearly unchecked, and the cold values can be much lower still, as Si₃N₄'s was at 100 K.", "at_300_k_w_per_m_k": 0.982, "along_x_y_and_z_at_300_k_w_per_m_k": [0.954, 0.965, 1.03], "by_temperature_w_per_m_k": {"100 K": 0.42, "150 K": 0.632, "200 K": 0.788, "250 K": 0.9, "300 K": 0.982, "400 K": 1.09, "500 K": 1.15, "600 K": 1.18}}, "dielectric_response": {"method": "Perturbation theory in r²SCAN+rVV10 by our DFT code, on a shifted 2×2×2 mesh, with the ions' part from the harmonic modes at Γ. One soft mode can dominate that part in a cell.", "known_error": "These weren't themselves checked against measurements. In 356 oxide cells both constants were a median 2% above those of a method in VASP, whose static constant erred by about 25% against measured oxides. That one was 1.6 to 1.8 times too high for five of nine films with much La or Zr, and only 0.4 to 0.6 of the four highest measured constants, those of Nb₂O₅, SrTa₂O₆, LaLuO₃ and a bismuth borate.", "electronic_dielectric_constant": 3.56, "static_dielectric_constant": 14.1, "mean_born_charges_e": {"Al": 2.59, "La": 3.99, "N": -2.38, "O": -2.13}}, "run_times": ["r²SCAN+rVV10 relaxation, perturbation theory with a field and Allen–Feldman sums in our DFT code (98 atoms): 395 s on 16 vCPUs (AMD EPYC)."]}